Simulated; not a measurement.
{"material": "amorphous SiO₂/largely crystalline HfO₂ with an oxide layer of 75% Sr and 25% Ho", "family": "dipole layers between amorphous silica and largely crystalline hafnia", "design": {"dopant": "Sr", "codopant": "Ho", "share": 25}, "added_cations_1e14_per_cm2": {"Ho": 1.81, "Sr": 5.44}, "method": "Learned potentials made this structure. NEP89 quenched the two films, and PET-MAD relaxed them, and then, with every mass set to 25 u, melted the middle of the stack at 5000 K, held it at 3200 K for 4.5 ps, cooled it to 1400 K in 9 ps and then to 100 K, and relaxed it. r²SCAN in our DFT code at 500 eV (PAW, Γ point, dipole correction) then relaxed it for up to 12 steps, towards 0.12 eV/Å. Atoms tagged 0 stayed where the potentials put them, and those tagged 2 moved as one body. The undoped stacks' and crystalline oxides' values were calculated beforehand in our DFT code, with the same PAW files. A threshold shift is the vacuum step of a blank, which is the same stack with a layer of HfO₂, less this stack's. The learned potential is poor for open 4f shells, so it melted Y in place of Ho, and only the DFT relaxation tells the two apart. There Ho is trivalent, with its 4f electrons held in the core, so their levels are left out of the gap.", "check_against_measurements": "This method missed its check: for six elements, differences between mean shifts were 0.32 V off, where 0.25 was allowed and predicting no change gives 0.44. That supports a large change's direction, and not its size. The other quantities are unchecked. No measured shift was compared for Ho. Measured with Sr alone, in other stacks: the most negative of five caps of unknown dose (Kirsch et al., Applied Physics Letters, 2008), whose shifts were 0.25 to 0.6 V in size (Sivasubramani et al., VLSI Symposium 2007).", "limits": "There is no silicon channel, gate metal or fixed charge, and the layer was put at the interface by hand. The potentials have no explicit long-range electrostatics. PET-MAD's energies favour large dipoles more than r²SCAN's do, so it probably exaggerates differences between layers. The slab's free faces can set its gap. The melt's height is fixed by an assumed volume for each oxide, which the added thickness mostly repeats.", "note": "This is one small glass. Its step scatters from glass to glass by 0.6 to 1.2 V, depending on the layer, so only the mean of many is a prediction. A state's shares are as our DFT code divides it among the atoms, and another division would give other shares.", "caution": "Some of these results are doubtful; see the notes after them.", "zero_of_the_shifts": "The blank only adds HfO₂ to HfO₂, which should shift nothing, yet its vacuum step lies 0.26 ± 0.05 V from that of the stack with no layer, for an unknown cause. So the zero of these shifts is unsure by about that much, and those from the blank were mostly more negative than the measured ones.", "threshold_shift_of_all_cells_V": {"mean": -0.954, "standard_error": 0.081, "cells": 128, "mean_from_the_stack_with_no_layer": -0.689}, "r2SCAN": {"vacuum_step_hafnia_less_silica_eV": -0.757, "slab_gap_eV": 3.791, "highest_filled_state_shares": {"O": 0.94, "Si": 0.01, "Hf": 0.0, "Sr": 0.03, "Ho": 0.02}, "lowest_empty_state_shares": {"O": 0.49, "Si": 0.01, "Hf": 0.45, "Sr": 0.03, "Ho": 0.02}, "threshold_shift_V": -0.814, "largest_force_left_eV_per_angstrom": 0.112, "dopants": {"Ho": {"effective_coordination_number": 5.08, "oxygen_bond_angstrom": 2.24, "share_of_its_oxygens_on_Si": 0.22, "share_of_its_oxygens_on_Hf": 0.67}, "Sr": {"effective_coordination_number": 5.26, "oxygen_bond_angstrom": 2.562, "share_of_its_oxygens_on_Si": 0.43, "share_of_its_oxygens_on_Hf": 0.54}}, "Si_O_Si_bridges": 43, "oxygens_on_one_Si": 10, "O_O_bonds": 0}, "structure_from_the_learned_potentials": {"cell_angstrom": [10.5, 10.5, 29.0], "elements": "O Si Si O O Si Si O O Si O O O O O O Si Si O O O O O Si O O O O O Si O O Si Si Si O O O O O Si O Si O O Si O Si O O O O O O Si Si Si O Si O Si O O O O O Si Si Si O O O O O O O Hf O O Hf Hf O Hf O Hf O O Hf O O O Hf O O Hf O Hf O O Hf O O O O Hf O O O Hf Hf O O O Hf O Hf O Hf O O O Hf O Hf O Hf O O O Hf O O Hf O O Hf O Hf O O O Hf O O O O Sr Sr Sr Sr Ho O Sr O O O O Ho O O Sr", "tags": "01110110100100100000110011110000010110001101001101000110001101001101100012212112121121211212222111121122221221122221211121122112121112212211212211111111111111111", "positions_angstrom": [[3.617, 1.126, 7.36], [2.583, 9.32, 15.058], [10.196, 10.495, 14.065], [6.934, 1.312, 12.233], [2.63, 7.328, 5.533], [7.493, 7.356, 11.703], [3.513, 1.173, 11.249], [6.095, 4.151, 5.77], [7.054, 7.438, 13.225], [1.507, 3.139, 6.156], [9.418, 0.23, 5.987], [2.124, 8.552, 9.861], [2.141, 4.634, 5.917], [0.182, 6.115, 5.979], [6.084, 2.959, 10.2], [10.441, 2.784, 5.823], [6.279, 2.517, 5.96], [1.749, 6.162, 6.309], [7.219, 9.412, 6.838], [8.988, 1.961, 7.91], [2.715, 10.332, 11.795], [3.747, 0.018, 15.069], [2.459, 2.173, 5.259], [8.832, 9.543, 6.939], [3.751, 2.161, 12.492], [4.364, 8.413, 11.116], [9.573, 0.597, 10.526], [3.209, 5.546, 11.996], [9.32, 8.074, 6.543], [2.61, 7.685, 8.629], [4.846, 8.746, 6.3], [6.202, 2.205, 7.559], [6.778, 5.261, 6.76], [9.414, 9.579, 11.177], [9.443, 6.507, 6.915], [3.324, 8.109, 14.382], [8.817, 10.126, 14.854], [1.699, 2.822, 7.751], [9.465, 6.393, 8.546], [7.808, 2.2, 5.508], [1.727, 6.169, 11.965], [6.214, 6.718, 10.807], [3.26, 8.761, 6.076], [0.765, 5.99, 10.577], [5.09, 1.649, 5.244], [9.194, 1.832, 6.285], [2.776, 1.742, 9.902], [2.763, 8.785, 11.317], [9.324, 9.931, 8.438], [8.724, 6.384, 11.177], [3.969, 6.852, 8.942], [2.619, 8.9, 7.554], [6.53, 4.688, 8.26], [2.492, 9.14, 16.691], [6.389, 1.389, 10.768], [3.077, 2.262, 8.387], [6.088, 8.315, 7.206], [6.265, 6.781, 6.716], [9.925, 6.779, 10.096], [7.267, 0.797, 9.536], [3.602, 1.123, 5.729], [4.949, 0.607, 10.703], [8.343, 5.433, 6.416], [1.749, 6.509, 7.916], [10.097, 9.808, 12.614], [10.118, 8.372, 10.352], [5.746, 3.326, 8.637], [8.805, 0.818, 9.088], [5.107, 7.545, 9.936], [5.972, 8.356, 8.839], [3.092, 10.142, 5.226], [4.138, 3.494, 8.487], [6.241, 9.402, 15.856], [0.148, 7.782, 21.75], [0.196, 9.534, 23.705], [8.979, 10.045, 17.641], [1.562, 9.532, 22.23], [1.226, 8.627, 18.959], [7.202, 7.318, 18.101], [6.811, 2.525, 22.249], [7.615, 0.484, 16.35], [5.4, 0.78, 21.76], [0.387, 9.337, 17.343], [0.828, 3.723, 17.771], [9.403, 4.276, 23.341], [7.559, 4.287, 13.652], [8.255, 9.53, 23.77], [0.313, 4.392, 19.632], [0.25, 4.251, 15.282], [7.922, 4.275, 21.962], [4.029, 2.828, 19.28], [6.811, 6.026, 22.248], [2.998, 9.53, 23.765], [8.257, 6.029, 23.77], [1.562, 2.531, 22.228], [6.532, 2.48, 20.119], [5.879, 7.687, 19.496], [2.103, 6.198, 17.098], [6.795, 5.87, 20.163], [6.814, 9.527, 22.244], [4.399, 8.344, 18.275], [6.323, 9.609, 20.122], [5.441, 2.525, 23.721], [5.396, 4.275, 21.762], [1.561, 6.032, 22.23], [2.677, 7.782, 21.946], [4.33, 6.121, 19.432], [7.926, 7.777, 21.957], [9.401, 7.778, 23.34], [5.291, 4.332, 19.61], [4.853, 4.214, 14.746], [5.397, 7.771, 21.762], [8.256, 2.525, 23.774], [9.403, 0.779, 23.339], [5.442, 6.024, 23.721], [2.583, 7.128, 18.738], [0.146, 4.281, 21.749], [5.317, 0.964, 19.638], [10.009, 5.998, 18.567], [7.874, 8.952, 11.333], [0.198, 2.531, 23.706], [0.268, 2.461, 16.065], [6.352, 4.35, 17.925], [4.144, 4.279, 23.343], [5.441, 9.528, 23.711], [0.118, 5.735, 16.671], [10.313, 7.678, 16.281], [2.68, 0.78, 21.944], [0.739, 0.94, 17.635], [4.144, 7.778, 23.343], [1.662, 5.918, 20.088], [6.162, 1.665, 15.368], [2.34, 2.105, 18.28], [2.676, 4.284, 21.946], [0.197, 6.029, 23.707], [4.588, 9.865, 16.956], [0.15, 0.785, 21.748], [4.146, 0.778, 23.341], [3.631, 0.501, 18.451], [1.291, 2.566, 20.033], [7.928, 0.778, 21.954], [8.013, 5.435, 18.455], [2.999, 2.531, 23.757], [2.999, 6.032, 23.762], [8.759, 2.204, 16.451], [1.89, 7.808, 12.215], [7.927, 7.633, 15.58], [9.271, 1.311, 19.493], [5.481, 4.502, 12.309], [2.957, 5.786, 14.663], [6.968, 3.778, 15.563], [1.02, 9.816, 14.809], [9.714, 3.953, 12.96], [2.47, 2.408, 16.247], [8.947, 3.798, 19.391], [0.004, 1.596, 14.187], [6.145, 0.542, 17.874], [4.076, 2.226, 14.703], [8.518, 5.368, 16.48], [0.882, 5.632, 13.205], [5.894, 9.777, 13.309]]}, "structure_after_r2SCAN": {"cell_angstrom": [10.5, 10.5, 29.0], "elements": "O Si Si O O Si Si O O Si O O O O O O Si Si O O O O O Si O O O O O Si O O Si Si Si O O O O O Si O Si O O Si O Si O O O O O O Si Si Si O Si O Si O O O O O Si Si Si O O O O O O O Hf O O Hf Hf O Hf O Hf O O Hf O O O Hf O O Hf O Hf O O Hf O O O O Hf O O O Hf Hf O O O Hf O Hf O Hf O O O Hf O Hf O Hf O O O Hf O O Hf O O Hf O Hf O O O Hf O O O O Sr Sr Sr Sr Ho O Sr O O O O Ho O O Sr", "tags": "01110110100100100000110011110000010110001101001101000110001101001101100012212112121121211212222111121122221221122221211121122112121112212211212211111111111111111", "positions_angstrom": [[3.617, 1.126, 7.36], [2.142, 8.937, 15.151], [9.858, 10.209, 14.097], [7.065, 1.348, 12.16], [2.63, 7.328, 5.533], [7.432, 7.283, 11.641], [3.493, 1.094, 11.247], [6.095, 4.151, 5.77], [6.996, 7.382, 13.154], [1.507, 3.139, 6.156], [9.418, 0.23, 5.987], [2.095, 8.514, 9.866], [2.141, 4.634, 5.917], [0.182, 6.115, 5.979], [6.06, 2.938, 10.194], [10.441, 2.784, 5.823], [6.279, 2.517, 5.96], [1.749, 6.162, 6.309], [7.219, 9.412, 6.838], [8.988, 1.961, 7.91], [2.689, 10.259, 11.766], [3.292, -0.344, 15.117], [2.459, 2.173, 5.259], [8.832, 9.543, 6.939], [3.653, 2.063, 12.513], [4.342, 8.354, 11.121], [9.522, 0.556, 10.53], [3.04, 5.4, 12.09], [9.32, 8.074, 6.543], [2.61, 7.685, 8.629], [4.846, 8.746, 6.3], [6.202, 2.205, 7.559], [6.778, 5.261, 6.76], [9.319, 9.516, 11.122], [9.443, 6.507, 6.915], [2.89, 7.649, 14.667], [8.393, 9.873, 14.748], [1.699, 2.822, 7.751], [9.465, 6.393, 8.546], [7.808, 2.2, 5.508], [1.604, 6.102, 12.027], [6.173, 6.634, 10.75], [3.26, 8.761, 6.076], [0.741, 5.973, 10.576], [5.09, 1.649, 5.244], [9.194, 1.832, 6.285], [2.806, 1.697, 9.889], [2.735, 8.704, 11.325], [9.324, 9.931, 8.438], [8.683, 6.332, 11.143], [3.969, 6.852, 8.942], [2.619, 8.9, 7.554], [6.53, 4.688, 8.26], [2.022, 8.832, 16.785], [6.405, 1.385, 10.744], [3.077, 2.262, 8.387], [6.088, 8.315, 7.206], [6.265, 6.781, 6.716], [9.905, 6.745, 10.096], [7.236, 0.78, 9.487], [3.602, 1.123, 5.729], [4.978, 0.579, 10.776], [8.343, 5.433, 6.416], [1.749, 6.509, 7.916], [9.906, 9.64, 12.599], [10.078, 8.341, 10.318], [5.746, 3.326, 8.637], [8.787, 0.808, 9.082], [5.102, 7.528, 9.925], [5.972, 8.356, 8.839], [3.092, 10.142, 5.226], [4.138, 3.494, 8.487], [5.879, 9.064, 15.848], [-0.331, 7.361, 21.718], [-0.282, 9.112, 23.672], [8.548, 9.706, 17.628], [1.084, 9.11, 22.198], [0.796, 8.274, 19.032], [6.741, 6.91, 18.062], [6.332, 2.104, 22.216], [7.226, 0.134, 16.373], [4.921, 0.359, 21.728], [-0.016, 8.977, 17.399], [0.414, 3.374, 17.759], [8.924, 3.855, 23.308], [7.247, 4.221, 13.758], [7.776, 9.108, 23.738], [-0.131, 3.986, 19.616], [-0.084, 3.979, 15.262], [7.444, 3.854, 21.929], [3.593, 2.43, 19.255], [6.332, 5.605, 22.216], [2.519, 9.109, 23.732], [7.778, 5.608, 23.738], [1.083, 2.11, 22.195], [6.084, 2.074, 20.092], [5.438, 7.27, 19.465], [1.656, 5.86, 17.151], [6.356, 5.45, 20.132], [6.336, 9.106, 22.212], [3.974, 7.936, 18.244], [5.867, 9.203, 20.071], [4.962, 2.104, 23.688], [4.917, 3.853, 21.73], [1.082, 5.611, 22.198], [2.198, 7.361, 21.914], [3.896, 5.706, 19.404], [7.447, 7.356, 21.924], [8.922, 7.357, 23.308], [4.865, 3.913, 19.572], [4.533, 3.836, 14.82], [4.918, 7.35, 21.729], [7.777, 2.104, 23.741], [8.925, 0.357, 23.307], [4.963, 5.602, 23.688], [2.156, 6.758, 18.78], [-0.333, 3.859, 21.716], [4.871, 0.561, 19.606], [9.546, 5.622, 18.599], [7.777, 8.88, 11.22], [-0.28, 2.11, 23.673], [-0.134, 2.171, 16.082], [5.927, 3.932, 17.878], [3.666, 3.858, 23.31], [4.962, 9.106, 23.679], [-0.316, 5.42, 16.707], [9.852, 7.348, 16.33], [2.201, 0.358, 21.912], [0.311, 0.588, 17.57], [3.666, 7.357, 23.31], [1.215, 5.51, 20.067], [5.838, 1.288, 15.193], [1.928, 1.702, 18.259], [2.197, 3.862, 21.914], [-0.282, 5.608, 23.674], [4.185, 9.452, 16.93], [-0.328, 0.364, 21.716], [3.667, 0.357, 23.308], [3.207, 0.09, 18.448], [0.834, 2.148, 20.001], [7.449, 0.356, 21.921], [7.576, 5.032, 18.442], [2.52, 2.109, 23.724], [2.52, 5.611, 23.729], [8.353, 1.879, 16.417], [1.863, 7.743, 12.236], [7.482, 7.232, 15.556], [8.793, 0.925, 19.522], [5.211, 4.345, 12.414], [2.559, 5.328, 14.807], [6.613, 3.419, 15.564], [0.579, 9.413, 14.871], [9.401, 3.9, 12.989], [2.119, 2.104, 16.264], [8.508, 3.386, 19.349], [-0.276, 1.282, 14.243], [5.698, 0.224, 17.808], [3.744, 1.867, 14.728], [8.115, 4.979, 16.486], [0.65, 5.561, 13.186], [6.134, 9.841, 13.288]]}, "notes_on_the_results": {"known_limit": "Where our DFT code holds a lanthanide's 4f shell in the core, it uses pslibrary's PAW files with an added f projector. That projector was set by agreement with VASP, so a repeat in VASP isn't wholly independent. "}, "run_times": ["melt and quench of 2 cells with the learned potential PET-MAD, 64 runs (161 atoms): 2,515 to 6,656 s each on 4 vCPUs (AMD EPYC, Intel Xeon).", "r²SCAN relaxation in our DFT code, 128 runs (161 atoms): 128 to 1,848 s each on 16 vCPUs (AMD EPYC, Intel Xeon).", "HSE06 single point in our DFT code, 4 runs (161 atoms): 502 to 836 s each on 16 vCPUs (AMD EPYC, Intel Xeon)."]}